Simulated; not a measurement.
{"formula": "Ca2RhPt3Ge4", "space_group": "P-4m2", "property": "electric field gradients and quadrupole couplings", "method": {"name": "r²SCAN", "program": "dft", "known_error": "These runs use's own PAW data, which differ from the ground state's."}, "notes": ["The gradients are for atoms at rest. Vzz is the tensor's principal value of largest size. A coupling is the size of eQVzz/h, for the isotope's tabulated quadrupole moment Q (Stone, IAEA, INDC(NDS)-0833, 2021). A site's number counts its element's sites in the structure's order.", "Spin–orbit coupling is left out, which can move the gradients at and beside Pt. In our tests it moved some heavy elements' by next to nothing, and Bi's in Bi₂Se₃ by over half."], "caution": "Some of these results are doubtful; see the notes after them.", "values": {"sites": {"Ca": {"Vzz_1e21_V_per_m2": 1.09, "asymmetry": 0.08, "isotope": "43Ca", "quadrupole_coupling_size_MHz": 1.08, "highest_NQR_line_MHz": 0.231}, "Rh": {"Vzz_1e21_V_per_m2": -1.45, "asymmetry": 0.0}, "Pt1": {"Vzz_1e21_V_per_m2": 5.96, "asymmetry": 0.0, "Vzz_axis": "along c"}, "Pt2": {"Vzz_1e21_V_per_m2": -7.32, "asymmetry": 0.17, "Vzz_axis": "along c (towards a neighbouring Ge)"}, "Ge1": {"Vzz_1e21_V_per_m2": -8.0, "asymmetry": 0.0, "isotope": "73Ge", "quadrupole_coupling_size_MHz": 37.9, "highest_NQR_line_MHz": 6.32}, "Ge2": {"Vzz_1e21_V_per_m2": -8.12, "asymmetry": 0.0, "isotope": "73Ge", "quadrupole_coupling_size_MHz": 38.5, "highest_NQR_line_MHz": 6.41}, "Ge3": {"Vzz_1e21_V_per_m2": -4.7, "asymmetry": 0.42, "isotope": "73Ge", "quadrupole_coupling_size_MHz": 22.3, "highest_NQR_line_MHz": 3.66}}}, "structure": {"cell": {"a": 4.179, "c": 10.517}, "sites": [["Ca", "2g", 0, 0.5, 0.2512], ["Rh", "1a", 0, 0, 0], ["Pt", "1b", 0.5, 0.5, 0], ["Pt", "2g", 0, 0.5, 0.634], ["Ge", "1c", 0.5, 0.5, 0.5], ["Ge", "1d", 0, 0, 0.5], ["Ge", "2g", 0, 0.5, 0.8687]], "relaxed_in": "r²SCAN", "starting_structure": "a calculated one from the Alexandria database"}, "ground_state": {"method": "r²SCAN", "program": "dft", "energy_above_hull_meV_per_atom": 3, "magnetic_order": "none"}, "notes_on_the_results": {"notes": ["By Löwdin's projections in the DFT code, Pt1's d orbitals hold 8.96 electrons, and dxy + dx²−y² − (dxz + dyz)/2 − dz² is −0.09, with z along the axis of Vzz; Pt2's d orbitals hold 9.00 electrons, and dxy + dx²−y² − (dxz + dyz)/2 − dz² is −0.03, with z along the axis of Vzz. These counts move charge from anions to cations, so they compare only between sites with like neighbours, and to about 0.03 electron. A positive imbalance makes Vzz more positive, but uneven p orbitals, which aren't counted, often outweigh it.", "The gradient at Pt1 and Pt2 is what is left of large parts that cancel.", "At Ca, Rh, Ge1, Ge2 and Ge3, a coarser mesh of k-points may change the gradient by up to a quarter, or by 0.04 × 10²¹ V/m² where it is small.", "We haven't compared a gradient at Pt1 and Pt2 with measurement, so the known error doesn't cover it."]}, "run_times": {"this_property": ["r²SCAN single point with electric field gradients (10 atoms, 2,250 k-points): 3.1 min on 4 vCPUs (Intel Xeon).", "r²SCAN single point with electric field gradients on a coarser k-mesh as a check (10 atoms, 968 k-points): 95 s on 4 vCPUs (Intel Xeon).", "r²SCAN single point (10 atoms, 486 k-points): 42 s on 4 vCPUs (AMD EPYC).", "Together these used 21 vCPU-minutes."]}}